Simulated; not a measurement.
{"formula": "Sc2InC", "space_group": "P6_3/mmc", "property": "electric field gradients and quadrupole couplings", "method": {"name": "r²SCAN", "program": "dft", "known_error": "In our tests on 74 crystals, 83 quadrupole couplings of various elements lay typically 10% from the measured ones, and within 25% four times in five, though small ones can be far off."}, "notes": ["The gradients are for atoms at rest. Vzz is the tensor's principal value of largest size. A coupling is the size of eQVzz/h, for the isotope's tabulated quadrupole moment Q (Stone, IAEA, INDC(NDS)-0833, 2021).", "Spin–orbit coupling is left out, which can move the gradients at and beside In. In our tests it moved some heavy elements' by next to nothing, and Bi's in Bi₂Se₃ by over half."], "caution": "Some of these results are doubtful; see the notes after them.", "structure": {"cell": {"a": 3.347, "c": 15.308}, "sites": [["Sc", "4f", "1/3", "2/3", 0.5799], ["In", "2c", "1/3", "2/3", 0.25], ["C", "2a", 0, 0, 0]], "relaxed_in": "r²SCAN", "starting_structure": "a calculated one from the Materials Project"}, "values": {"sites": {"Sc": {"Vzz_1e21_V_per_m2": 1.35, "asymmetry": 0.0, "isotope": "45Sc", "quadrupole_coupling_size_MHz": 7.17, "highest_NQR_line_MHz": 1.54}, "In": {"Vzz_1e21_V_per_m2": -32.2, "asymmetry": 0.0, "Vzz_axis": "along c", "isotope": "115In", "quadrupole_coupling_size_MHz": 601, "highest_NQR_line_MHz": 100}, "C": {"Vzz_1e21_V_per_m2": 0.49, "asymmetry": 0.0}}}, "ground_state": {"method": "r²SCAN", "program": "dft", "energy_above_hull_meV_per_atom": 4, "magnetic_order": "none"}, "notes_on_the_results": {"notes": ["By Löwdin's projections, In's p orbital along the axis of Vzz holds 1.18 electrons, and the two across it 0.60 each on average. These counts move charge from anions to cations, so they compare only between sites with like neighbours, and to about 0.03 electron. In our tests such counts followed large changes of a gradient, but not always those of about 10%.", "At Sc and C, a coarser mesh of k-points may change the gradient by up to a quarter, or by 0.04 × 10²¹ V/m² where it is small."]}, "run_times": {"this_property": ["r²SCAN single point with electric field gradients (8 atoms, 3,456 k-points): 8 s on 16 vCPUs (AMD EPYC).", "r²SCAN single point with electric field gradients (8 atoms, 1,805 k-points): 14 s on 4 vCPUs (AMD EPYC).", "r²SCAN single point (8 atoms, 900 k-points): 15 s on 4 vCPUs (AMD EPYC).", "Together these used 4.1 vCPU-minutes."]}}